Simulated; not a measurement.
{"formula": "Sc2(HPO3)3", "space_group": "P6_3/m", "property": "surface energy and band edges", "of": {"face": "(1 0 -1 1)", "termination": "H, with O at 0.56 Å and ScPO2 at 1.02 Å beneath it as cut"}, "method": {"name": "r²SCAN on a slab, with HSE06 for the band edges that are marked so", "program": "dft", "known_error": "In our tests on ten faces, ionisation energies were on average 0.4 eV off in HSE06 and 0.8 in r²SCAN, and up to 1.1 and 1.7 too low (MgO), and seven faces' affinities 0.3 and 0.4 eV off on average, and up to 0.9 and 1.2; the surface energy is untested."}, "notes": ["The band edges are the crystal's own, and leave out the face's states in the gap.", "The cut isn't flat, but goes round some atoms.", "The cut breaks 6.8 Sc–O (2.19 Å) bonds per nm², for the two new faces together.", "The slab is bare and stoichiometric. A learned potential (PET-OMat) chose its cut and starting positions, from which r²SCAN relaxed it, with its middle held. A reconstruction may have been missed.", "The remaining notes are on the crystal's structure and ground state.", "The gap in r²SCAN is typically 20 to 30% too narrow, by our tests."], "values": {"surface_energy_J_per_m2": 0.38, "ionisation_energy_eV": 7.73, "electron_affinity_eV": 2.4, "ionisation_energy_hse06_eV": 8.54, "electron_affinity_hse06_eV": 1.77, "gap_at_face_eV": 5.01, "filled_surface_states_above_valence_top_eV": 0.32, "tensile_surface_stress_averaged_over_directions_N_per_m": 0.3, "outer_atoms_move_out_from_slab_middle_A": {"H": 0.02}}, "structure": {"cell": {"a": 8.375, "c": 7.716}, "sites": [["Sc", "4f", "1/3", "2/3", 0.0459], ["H", "6h", 0.0076, 0.1766, 0.25], ["P", "6h", 0.355, 0.0421, 0.25], ["O", "6h", 0.139, 0.4997, 0.25], ["O", "12i", 0.1511, 0.7118, 0.5853]], "relaxed_in": "r²SCAN", "starting_structure": "a measured one from the Crystallography Open Database", "slab": {"atoms": 102, "thickness_A": 15.9, "surface_cell": {"a": 8.37, "b": 11.39, "gamma": 68.4}}}, "ground_state": {"method": "r²SCAN", "program": "dft", "energy_above_hull_meV_per_atom": 8, "magnetic_order": "none"}, "run_times": {"this_property": ["The learned potential PET-OMat, first guess at the structure, which DFT may not use (34 atoms): 9 s on 4 vCPUs (Intel Xeon).", "The learned potential PET-OMat, screening and relaxations of candidate slabs, 5 runs: from 12 s (at most 128 atoms) to 26 min (at most 200 atoms, 8 faces) on 16 vCPUs (AMD EPYC), summing to 50 min.", "r²SCAN relaxation in a fixed cell, 6 runs (cell with vacuum): from 21 s (68 atoms, 6 k-points, 6 steps) to 3.2 min (204 atoms, 4 k-points, 8 steps) on 16 vCPUs (AMD EPYC), summing to 7.3 min.", "r²SCAN single point, 10 runs: from 12 s (68 atoms, 9 k-points, cell with vacuum) to 84 s (204 atoms, 4 k-points, cell with vacuum) on 16 vCPUs (AMD EPYC), summing to 5.5 min.", "r²SCAN single point, 2 runs (34 atoms): 18 s (30 k-points) and 22 s (36 k-points) on 4 vCPUs (AMD EPYC).", "r²SCAN single point with band energies, 3 runs (cell with vacuum): from 76 s (102 atoms, 6 k-points, bands at 17 k-points) to 3.8 min (204 atoms, 4 k-points, bands at 14 k-points) on 16 vCPUs (AMD EPYC), summing to 6.5 min.", "r²SCAN single point with band energies (34 atoms, 3×3×3 k-mesh, bands at 1 k-point): 11 s on 4 vCPUs (AMD EPYC).", "HSE06 single point with band energies (34 atoms, 3×3×3 k-mesh, bands at 1 k-point): 26 s on 16 vCPUs (AMD EPYC).", "HSE06 single point, 3 runs (cell with vacuum): from 74 s (68 atoms, 4 k-points) to 3.1 min (136 atoms, 2 k-points) on 16 vCPUs (AMD EPYC), summing to 5.7 min.", "Together these used 20 vCPU-hours.", "These runs were for 3 cuts of its faces together."]}}